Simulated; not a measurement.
{"formula": "Ca2CuWO6", "space_group": "P2_1/c", "property": "electric field gradients and quadrupole couplings", "method": {"name": "r²SCAN+U (U = 3 eV on Cu and 3 eV on W)", "program": "dft", "known_error": "In our tests on 74 crystals, none a known magnet or with a U, 83 quadrupole couplings lay typically 10% from the measured ones, but small ones can be far off, and in four salts with nearly degenerate d orbitals Fe's Mössbauer splittings were mostly 1.6 to 3 times too large."}, "notes": ["The gradients are for atoms at rest. Vzz is the tensor's principal value of largest size. A coupling is the size of eQVzz/h, for the isotope's tabulated quadrupole moment Q (Stone, IAEA, INDC(NDS)-0833, 2021). A site's number counts its element's sites in the structure's order.", "Spin–orbit coupling is left out, which can move the gradients at and beside W. In our tests it moved some heavy elements' by next to nothing, and Bi's in Bi₂Se₃ by over half.", "We haven't compared a gradient at W with measurement, so the known error doesn't cover it.", "The gradients are those of the magnetic state, whose order, uneven filling of the orbitals or slight distortion can give a site a gradient or an asymmetry that the structure's symmetry forbids. Where it makes a site's atoms differ, the largest is given. An NQR line leaves out the hyperfine field of that order, which would split it.", "The remaining notes are on the crystal's structure and ground state.", "In our tests on ten oxides and oxychlorides of divalent Cu, the gap in r²SCAN with a U missed measured ones by 0.4 eV on average, and was from 1.0 too narrow to 0.4 too wide.", "r²SCAN+U can choose the wrong magnetic order, or give one to a crystal that really has none."], "caution": "Some of these results are doubtful; see the notes after them.", "values": {"sites": {"Ca": {"Vzz_1e21_V_per_m2": -2.34, "asymmetry": 0.59, "isotope": "43Ca", "quadrupole_coupling_size_MHz": 2.31, "highest_NQR_line_MHz": 0.477}, "Cu": {"Vzz_1e21_V_per_m2": 22.7, "asymmetry": 0.02, "Vzz_axis": "towards a neighbouring O", "isotope": "63Cu", "quadrupole_coupling_size_MHz": 121, "highest_NQR_line_MHz": 60.4}, "W": {"Vzz_1e21_V_per_m2": 12.7, "asymmetry": 0.21}, "O1": {"Vzz_1e21_V_per_m2": 2.36, "asymmetry": 0.97, "isotope": "17O", "quadrupole_coupling_size_MHz": 1.46, "highest_NQR_line_MHz": 0.389}, "O2": {"Vzz_1e21_V_per_m2": 2.41, "asymmetry": 0.58, "isotope": "17O", "quadrupole_coupling_size_MHz": 1.49, "highest_NQR_line_MHz": 0.424}, "O3": {"Vzz_1e21_V_per_m2": 5.58, "asymmetry": 0.12, "isotope": "17O", "quadrupole_coupling_size_MHz": 3.45, "highest_NQR_line_MHz": 1.03}}}, "structure": {"cell": {"a": 5.474, "b": 5.702, "c": 9.236, "beta": 126.3}, "sites": [["Ca", "4e", 0.2395, 0.0595, 0.7487], ["Cu", "2a", 0, 0, 0], ["W", "2d", 0.5, 0, 0.5], ["O", "4e", 0.1671, 0.1805, 0.4548], ["O", "4e", 0.2727, 0.718, 0.4499], ["O", "4e", 0.3409, 0.0312, 0.2499]], "relaxed_in": "r²SCAN+U (U = 3 eV on Cu and 3 eV on W)", "starting_structure": "a calculated one from the Alexandria database"}, "ground_state": {"method": "r²SCAN+U", "program": "dft", "energy_above_hull_meV_per_atom": 40, "magnetic_order": "antiferromagnetic"}, "notes_on_the_results": {"notes": ["Among the atoms of Cu, Vzz lies along 2 different directions.", "By Löwdin's projections, Cu's d orbitals hold 9.23 electrons, and dxy + dx²−y² − (dxz + dyz)/2 − dz² is +0.71, with z along the axis of Vzz. These counts move charge from anions to cations, so they compare only between sites with like neighbours, and to about 0.03 electron. A positive imbalance makes Vzz more positive, but uneven p orbitals, which aren't counted, often outweigh it.", "Where the asymmetry is near 1, Vzz's sign and axis say little.", "The remaining notes are on the crystal's structure and ground state.", "The electrons with a U may settle in several states, and this is the lowest that a search found in this cell."]}, "run_times": {"this_property": ["r²SCAN+U single point with electric field gradients (40 atoms, 96 k-points, spin-polarised): 70 s on 16 vCPUs (AMD EPYC).", "r²SCAN+U single point (40 atoms, 96 k-points, spin-polarised): 79 s on 16 vCPUs (AMD EPYC).", "Together these used 40 vCPU-minutes."]}}